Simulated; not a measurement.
{"material": "amorphous B₀.₆Ti₀.₄O₁.₇ on GaAs", "family": "amorphous insulators on silicon, germanium and other cubic channels", "design": {"channel": "GaAs", "host": "B", "guest": "Ti", "share": 0.4, "nitrogen": 0}, "what": "band alignment of amorphous B₀.₆Ti₀.₄O₁.₇ and GaAs(001), as the mean of 10 stacks", "method": "A stack is periodic, with two abrupt interfaces on GaAs(001), and has no native oxide, interlayer, hydrogen or fixed charge. Both of the channel's faces end in Ga. The insulator has just enough extra anions to take the electrons of the faces' cut bonds. The insulator was melted and quenched between the faces by the learned potential PET-MAD, with every mass set to 25 u, under restraints that keep the channel whole, its back bonds free of anions, the anions apart and the film unpolarised. Then r²SCAN relaxed it for up to about eight steps at one k-point, with the channel's inner planes held, and lined up the two sides by the potentials at their atoms. The insulator's edges are medians over 6 cells of the glass alone, which PET-MAD quenched and r²SCAN relaxed. They are from PBE0 with 1/ε∞ of exact exchange, in one snapshot of PET-MAD's zero-point and 300 K vibrations. The channel's edges are HSE06's at r²SCAN's lattice, with the valence edge raised as spin–orbit coupling raises r²SCAN's. The code is our DFT code, but for the channel's lattice and spin–orbit shift and the glass's ε∞, which are VASP's. The optical permittivity is from r²SCAN in VASP.", "check_against_measurements": {"summary": "This method failed its check, against internal photoemission from one group on 12 channels and photoemission from seven groups on silicon. Between channels, a change in the insulator's conduction edge over the channel's valence edge was 0.68 eV off (root mean square), where 0.5 was allowed and predicting no change gives 0.70. A change of insulator was 0.69 eV off for electrons, against 0.64, and 0.87 for holes, against 0.92. Without silica, both were about twice as far off as predicting no change. Against internal photoemission, the conduction edges of insulators other than silica lay 0.5 eV too low on silicon, on average, and 0.5 eV too high on germanium. Barriers for holes were 0.7 eV too high on average, and Al₂O₃'s and HfO₂'s on silicon 0.9 to 2.3 eV too high. Nine of the alloy channels weren't compared, SiGe among them. The channel's gap, which the barrier for electrons subtracts, is unchecked, as are the density, the permittivity and the bonds.", "properties": {}}, "caveats": ["The potential feels no long-range field, and it sets where the ions near the interface end up, and so the interface's dipole. Melting eight pairs again in r²SCAN moved their mean barriers by up to 0.7 eV, and the standard errors leave that out.", "A stack has a gap if r²SCAN gives it over 0.3 eV at its one k-point. The others are averaged in, and the mean is unsound if they are the majority.", "By our own rule, a cell is partly crystallised if its cations' strongest Bragg peak is over half a perfect crystal's. Glassy ones have 0.15 to 0.4 of it, and some lie between.", "The hybrid's gaps of these glasses can miss those of real films by about 2 eV either way. Silica's is 9.9 eV against a measured 8.9 (Afanas'ev and Stesmans, 2000)."], "percent_of_stacks_with_a_gap": 90.0, "channel_gap_ev": 1.231, "values": {"electron_barrier_ev": 1.27, "hole_barrier_ev": 4.026, "insulator_gap_ev": 6.527, "density_g_cm3": 2.313, "optical_permittivity": 2.945}, "standard_errors_of_sampling": {"electron_barrier_ev": 0.151, "hole_barrier_ev": 0.167, "insulator_gap_ev": 0.07, "density_g_cm3": 0.024, "optical_permittivity": 0.024}, "standard_deviation_between_stacks_ev": 0.475, "with_the_glass_edges_from": {"r2scan": {"electron_barrier_ev": 0.222, "hole_barrier_ev": 2.421}, "hse06": {"electron_barrier_ev": 0.695, "hole_barrier_ev": 3.179}, "dielectric_dependent_pbe0_at_rest": {"electron_barrier_ev": 1.405, "hole_barrier_ev": 4.123}}, "partly_crystallised_but_counted_with_the_rest": {"stacks": "0 of 10", "cells_of_the_glass": "0 of 6"}, "definitions": "The barrier for holes is the channel's valence edge less the insulator's, and that for electrons is the insulator's conduction edge less the channel's. By our own rule, the glass's valence edge passes over one filled level for every 20 anions, which in oxides usually puts it 0.2 to 0.7 eV under the highest, and with nitrogen can put it further. Its conduction edge passes over up to as many empty levels that are spread over fewer than ten atoms.", "run_times": ["r²SCAN and HSE06 on the channel's crystal in our DFT code (8 atoms): 46 s on 16 vCPUs (Intel Xeon).", "melt, quench and vibrations of the glass with PET-MAD, 6 runs (116 atoms): 2,432 to 7,744 s each on 4 vCPUs (AMD EPYC).", "r²SCAN relaxation of the glass in our DFT code, 6 runs (116 atoms): 230 to 611 s each on 16 vCPUs (AMD EPYC, Intel Xeon).", "levels of the glass in our DFT code, once with HSE06 and twice with dielectric-dependent PBE0, 6 runs (116 atoms): 297 to 753 s each on 16 vCPUs (AMD EPYC, Intel Xeon).", "melt and quench of the insulator on the channel with PET-MAD, 10 runs (254 atoms): 1,194 to 2,046 s each on 16 vCPUs (AMD EPYC, Intel Xeon).", "r²SCAN relaxation of the stack in our DFT code, 10 runs (254 atoms): 349 to 674 s each on 16 vCPUs (AMD EPYC, Intel Xeon)."]}